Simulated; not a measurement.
{"formula": "CuAu3Ga", "space_group": "P-1", "property": "Mössbauer parameters", "of": {"nucleus": "197Au"}, "method": {"name": "r²SCAN", "program": "dft", "known_error": "Those of linear gold(I) were 11 to 38% too small, and those of square-planar gold(III) up to 1.9 mm/s off, most of all where the measured one is near zero."}, "notes": ["Spin–orbit coupling is left out, which can move the gradients at and beside Au. In our tests it moved some heavy elements' by next to nothing, and Bi's in Bi₂Se₃ by over half.", "Where the asymmetry is near 1, the signs and Vzz's axis say little."], "structure": {"cell": {"a": 4.618, "b": 4.607, "c": 7.886, "alpha": 72.81, "beta": 88.56, "gamma": 82.2}, "sites": [["Cu", "2i", 0.2128, 0.1951, 0.1962], ["Au", "2i", 0.2645, 0.5932, 0.3777], ["Au", "2i", 0.2627, 0.9759, 0.6163], ["Au", "2i", 0.285, 0.7882, 0.9977], ["Ga", "2i", 0.2212, 0.39, 0.8036]], "relaxed_in": "r²SCAN", "starting_structure": "a calculated one from the Alexandria database"}, "values": {"sites": {"Au1": {"isomer_shift_mm_per_s": null, "quadrupole_splitting_mm_per_s": 0.89, "Vzz_1e21_V_per_m2": 8.26, "asymmetry": 0.3, "Vzz_axis": "at 58° to its shortest bond (to Ga)"}, "Au2": {"isomer_shift_mm_per_s": null, "quadrupole_splitting_mm_per_s": -0.97, "Vzz_1e21_V_per_m2": -8.52, "asymmetry": 0.68, "Vzz_axis": "at 22° to its shortest bond (to Cu)"}, "Au3": {"isomer_shift_mm_per_s": null, "quadrupole_splitting_mm_per_s": -0.78, "Vzz_1e21_V_per_m2": -6.63, "asymmetry": 0.86, "Vzz_axis": "towards a neighbouring Au"}}}, "ground_state": {"method": "r²SCAN", "program": "dft", "energy_above_hull_meV_per_atom": 36, "magnetic_order": "none"}, "notes_on_the_results": {"notes": ["The parameters are for atoms at rest. Velocities are for the γ ray of 77.3 keV. The splitting has the sign of eQVzz, for the ground level's tabulated quadrupole moment Q of +547 mb (Stone, IAEA, INDC(NDS)-0833, 2021). A site's number counts its element's sites in the structure's order.", "At Au1 the isomer shift comes out as +0.71 mm/s.", "At Au2 the isomer shift comes out as +0.46 mm/s.", "At Au3 the isomer shift comes out as +1.17 mm/s.", "By Löwdin's projections in the DFT code, Au1's d orbitals hold 9.71 electrons, and dxy + dx²−y² − (dxz + dyz)/2 − dz² is +0.02, with z along the axis of Vzz; Au2's d orbitals hold 9.72 electrons, and dxy + dx²−y² − (dxz + dyz)/2 − dz² is 0.00, with z along the axis of Vzz; Au3's d orbitals hold 9.68 electrons, and dxy + dx²−y² − (dxz + dyz)/2 − dz² is 0.00, with z along the axis of Vzz. These counts move charge from anions to cations, so they compare only between sites with like neighbours, and to about 0.03 electron. A positive imbalance makes Vzz more positive, but uneven p orbitals, which aren't counted, often outweigh it.", "The isomer shift is against a source in Pt, from the density at the nucleus by a straight line that is fitted to the measured shifts of 12 sites. It misses those by nearly a fifth of their range, so the shift isn't given as a value."]}, "run_times": {"this_property": ["r²SCAN single point with electric field gradients (10 atoms, 2,808 k-points): 2.6 min on 16 vCPUs (Intel Xeon).", "r²SCAN single point with electric field gradients on a coarser k-mesh as a check (10 atoms, 1,344 k-points): 84 s on 16 vCPUs (Intel Xeon).", "r²SCAN single point (10 atoms, 616 k-points): 33 s on 16 vCPUs (AMD EPYC).", "Together these used 73 vCPU-minutes."]}}